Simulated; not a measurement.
{"formula": "BaMoRuP2", "space_group": "I-4m2", "property": "band gap", "method": {"name": "HSE06, without phonons or spin–orbit coupling", "program": "dft", "known_error": "In our tests HSE06 closed several narrow gaps, of up to 0.3 eV, and an optical one of 0.75 eV. A zero can also be false where the real crystal has a lower symmetry."}, "notes": ["The run keeps the crystal's symmetry, so it could miss a gap that needs orbitals or charges to order.", "An atomic sphere holds only a third to three quarters of a 4d or 5d ion's spin.", "The remaining notes are on the crystal's structure and ground state.", "r²SCAN can give a metal moments that are too large, or that the real one lacks, and can choose the wrong order."], "caution": "The crystal's structure or ground state is in some doubt; see the notes after the results.", "structure": {"cell": {"a": 4.044, "c": 12.646}, "sites": [["Ba", "2a", 0, 0, 0], ["Mo", "2c", 0, 0.5, 0.25], ["Ru", "2d", 0, 0.5, 0.75], ["P", "4e", 0, 0, 0.3489]], "relaxed_in": "r²SCAN", "starting_structure": "a calculated one from the Alexandria database"}, "values": {"band_gap_eV": 0.0, "sizes_of_the_largest_moments_within_atomic_spheres_μB": {"Mo": 0.93, "Ru": 0.39}}, "ground_state": {"method": "r²SCAN", "program": "dft", "energy_above_hull_meV_per_atom": 91, "band_gap_eV": 0.0, "magnetic_order": "antiferromagnetic", "kind_of_order_is_decided_in_this_method": false}, "notes_on_the_results": {"notes": ["The remaining notes are on the crystal's structure and ground state.", "The magnetic order is undecided, since the lowest states are too close to rank with confidence."]}, "run_times": {"this_property": ["HSE06 single point with band energies (10 atoms, 147 k-points, bands at 9 k-points, spin-polarised): 83 s on 16 vCPUs (AMD EPYC).", "HSE06 single point (10 atoms, 147 k-points, spin-polarised): 43 s on 16 vCPUs (AMD EPYC).", "Together these used 34 vCPU-minutes."]}}